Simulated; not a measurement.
{"material": "amorphous Ti₀.₈Pr₀.₂O₁.₉ on GaN", "family": "amorphous insulators on GaN and silicon carbide", "design": {"channel": "GaN", "host": "Ti", "guest": "Pr", "share": 0.2, "nitrogen": 0}, "what": "one cell of amorphous Ti₀.₈Pr₀.₂O₁.₉", "formula": "Pr8Ti32O76", "method": "Quenched from the melt with the learned potential PET-MAD, which also gave the vibrations, and relaxed with its cell in r²SCAN (our DFT code). The gap with vibrations is from one snapshot, so its difference from the gap at rest is noisy. A gap is at Γ. It passes over one filled level for every 20 anions, and up to as many empty ones that are spread over fewer than ten atoms. The number of empty levels that are passed over is 0 in r²SCAN, 0 in HSE06, and in dielectric-dependent PBE0 0 at rest and 1 in the snapshot. So those four gaps may not all end on the same level. With no empty level passed over in each, and the same filled ones, the gaps would be 3.36, 4.55, 4.88 and 4.61 eV. Our DFT code is version 0.2.0, and VASP is version 6.6.1, in our patched build r10. PET-MAD gives forces in two ways, as the gradient of its energy and by a quicker direct prediction, which needn't agree with it. This cell was quenched with the gradient, and the glasses in the method's own check against measurements with the direct forces. The optical permittivity is from r²SCAN in VASP.", "check_against_measurements": {"summary": "Barriers for holes were compared with 18 photoemission values from three groups, mostly of simple oxides on GaN. A change of insulator within one group's values was 0.63 eV off, against 1.03 eV for predicting no change, but among the metal oxides alone it was hardly better than predicting no change. Barriers for electrons failed the same check (1.6 eV off, no better than no change), and oxynitrides, the interface's own dipole and the other properties are unchecked.", "properties": {"barrier for holes": {"bar": "missed, with an error in a change of 0.63 eV, where 0.5 was allowed and predicting no change gives 1.03", "least_change_taken_as_resolved": "0.65 eV"}}, "failed": {"barrier for electrons": "an error in a change of 1.63 eV, against a bar of 0.50 and 1.60 for predicting no change"}}, "known_limit": "Against 12 measured cases on GaN and SiC, ten of this method's conduction edges were within about 0.8 eV, as often high as low. MgO's was about 3 eV too low, and that of an oxide of Al and Ti 1.5 eV too high. So a change in the barrier for electrons between insulators was no better than predicting none. Where our DFT code holds a lanthanide's 4f shell in the core, it uses pslibrary's PAW files with an added f projector. That projector was set by agreement with VASP, so a repeat in VASP isn't wholly independent.", "caveats": ["The learned potential treated Pr as La. DFT has Pr with its 4f shell in the core, so the edges leave out any 4f levels.", "By our own rule, a cell is partly crystallised if its cations' strongest Bragg peak is over half a perfect crystal's. Glassy ones have 0.15 to 0.4 of it, and some lie between.", "The hybrid's gaps of these glasses can miss those of real films by about 2 eV either way. Silica's is 9.9 eV against a measured 8.9 (Afanas'ev and Stesmans, 2000), and MgO's barriers on GaN are 2.3 eV for holes and 0.1 for electrons, against a measured 1.2 and 2.8 (Supardan and colleagues, 2019)."], "quench_ps": 14.4, "partly_crystallised": false, "density_g_cm3": 4.299, "optical_permittivity_zz": 4.884, "gap_ev": {"r2scan": 3.363, "hse06": 4.552, "dielectric_dependent_pbe0": 4.88, "dielectric_dependent_pbe0_with_vibrations": 4.668}, "cations": {"Pr": {"anions_around": 8.375, "median_bond_angstrom": 2.507}, "Ti": {"anions_around": 5.344, "median_bond_angstrom": 1.922}}, "largest_force_left_ev_angstrom": 0.029, "structure_from_learned_potential": {"lattice_angstrom": [[11.461, 0.0, 0.0], [0.0, 11.461, 0.0], [0.0, 0.0, 11.461]], "sites_fractional": [["O", 0.4044, 0.6593, 0.9791], ["O", 0.2875, 0.626, 0.2798], ["O", 0.6686, 0.6578, 0.5571], ["O", 0.9056, 0.2685, 0.7725], ["Ti", 0.4167, 0.9863, 0.5869], ["Ti", 0.8178, 0.018, 0.5967], ["Pr", 0.2309, 0.3082, 0.6949], ["Ti", 0.1088, 0.1843, 0.0328], ["O", 0.1404, 0.4751, 0.1917], ["O", 0.9944, 0.4671, 0.3555], ["O", 0.456, 0.4296, 0.7165], ["Ti", 0.8169, 0.0478, 0.0216], ["O", 0.3075, 0.8519, 0.6099], ["O", 0.9592, 0.763, 0.691], ["Pr", 0.3993, 0.4629, 0.3761], ["Ti", 0.4371, 0.3581, 0.8683], ["Pr", 0.556, 0.2495, 0.6106], ["O", 0.5614, 0.8488, 0.9422], ["O", 0.5238, 0.8618, 0.5767], ["Ti", 0.2776, 0.9751, 0.1859], ["O", 0.3701, 0.293, 0.512], ["Ti", 0.8621, 0.8386, 0.7918], ["O", 0.1806, 0.6721, 0.704], ["Ti", 0.6705, 0.3013, 0.9527], ["O", 0.5702, 0.4443, 0.9479], ["O", 0.9133, 0.9982, 0.7446], ["Ti", 0.661, 0.8186, 0.5362], ["O", 0.3807, 0.2237, 0.8007], ["O", 0.3547, 0.5002, 0.1068], ["O", 0.1648, 0.1376, 0.3839], ["O", 0.2967, 0.4233, 0.8968], ["O", 0.1752, 0.6887, 0.0605], ["O", 0.1125, 0.1018, 0.7061], ["Ti", 0.829, 0.2353, 0.4603], ["O", 0.4716, 0.6816, 0.7419], ["O", 0.7995, 0.0439, 0.1745], ["O", 0.75, 0.433, 0.32], ["O", 0.0566, 0.4394, 0.985], ["O", 0.7425, 0.1498, 0.6088], ["Ti", 0.3294, 0.168, 0.4115], ["Ti", 0.0194, 0.4199, 0.5014], ["Ti", 0.108, 0.104, 0.532], ["O", 0.0879, 0.9337, 0.5322], ["Ti", 0.0253, 0.7472, 0.0393], ["O", 0.6671, 0.5274, 0.7484], ["O", 0.779, 0.6685, 0.3346], ["O", 0.3434, 0.8407, 0.1444], ["O", 0.9884, 0.5709, 0.5604], ["Ti", 0.6976, 0.5334, 0.4391], ["O", 0.9333, 0.0978, 0.5031], ["Ti", 0.4354, 0.7678, 0.8715], ["Ti", 0.5327, 0.5593, 0.654], ["Ti", 0.0863, 0.8308, 0.4042], ["O", 0.078, 0.4457, 0.7315], ["O", 0.0093, 0.812, 0.8945], ["O", 0.5564, 0.1855, 0.2039], ["O", 0.4926, 0.0535, 0.7002], ["O", 0.7938, 0.9073, 0.9496], ["Ti", 0.6937, 0.7795, 0.9993], ["Pr", 0.9903, 0.0627, 0.2639], ["O", 0.7266, 0.8007, 0.1595], ["Ti", 0.9762, 0.4007, 0.8494], ["O", 0.1832, 0.7101, 0.4646], ["Ti", 0.746, 0.5513, 0.874], ["O", 0.7439, 0.3077, 0.1194], ["O", 0.5748, 0.5838, 0.3589], ["O", 0.0876, 0.2745, 0.5509], ["O", 0.2771, 0.0847, 0.5622], ["Ti", 0.8926, 0.7568, 0.2472], ["O", 0.5961, 0.4417, 0.5261], ["O", 0.1669, 0.912, 0.2998], ["O", 0.6768, 0.2227, 0.3938], ["Ti", 0.2135, 0.4316, 0.0496], ["Ti", 0.6286, 0.7137, 0.2701], ["O", 0.6966, 0.1338, 0.9666], ["O", 0.7696, 0.7199, 0.8585], ["Pr", 0.1453, 0.8884, 0.7411], ["O", 0.4784, 0.0856, 0.4714], ["O", 0.9119, 0.5531, 0.8163], ["O", 0.7492, 0.875, 0.6716], ["O", 0.5881, 0.8256, 0.3654], ["Ti", 0.3185, 0.6841, 0.1303], ["Pr", 0.4906, 0.0681, 0.8998], ["Ti", 0.9868, 0.143, 0.8036], ["Pr", 0.9232, 0.4241, 0.1723], ["Ti", 0.4079, 0.205, 0.1452], ["Ti", 0.0245, 0.61, 0.7018], ["O", 0.0078, 0.2396, 0.1288], ["O", 0.9643, 0.0907, 0.9602], ["O", 0.6088, 0.2681, 0.8143], ["O", 0.547, 0.4274, 0.1956], ["Ti", 0.514, 0.5348, 0.0775], ["O", 0.1011, 0.2454, 0.8759], ["O", 0.5085, 0.6718, 0.1681], ["Ti", 0.1398, 0.5655, 0.3302], ["O", 0.3725, 0.0555, 0.2841], ["O", 0.3539, 0.2773, 0.287], ["O", 0.1484, 0.0512, 0.1146], ["O", 0.9187, 0.6474, 0.1057], ["O", 0.3337, 0.8842, 0.8514], ["Pr", 0.614, 0.0284, 0.3158], ["O", 0.1901, 0.4753, 0.4524], ["O", 0.4042, 0.5952, 0.5435], ["O", 0.6678, 0.6179, 0.0144], ["O", 0.0316, 0.6909, 0.3074], ["Ti", 0.6583, 0.3189, 0.2458], ["O", 0.8044, 0.4015, 0.9271], ["O", 0.4836, 0.2579, 0.0064], ["Ti", 0.2868, 0.698, 0.5827], ["O", 0.9041, 0.24, 0.3281], ["O", 0.3706, 0.0686, 0.0681], ["O", 0.977, 0.8606, 0.1355], ["O", 0.9313, 0.8739, 0.3551], ["O", 0.2433, 0.2771, 0.0759], ["O", 0.7379, 0.9555, 0.4697], ["O", 0.8631, 0.3731, 0.5294]]}, "structure_after_r2scan": {"lattice_angstrom": [[11.195, 0.094, 0.006], [0.094, 11.441, 0.311], [0.006, 0.311, 11.694]], "sites_fractional": [["O", 0.4045, 0.6681, 0.9732], ["O", 0.2913, 0.6199, 0.2708], ["O", 0.6715, 0.651, 0.5473], ["O", 0.9027, 0.2671, 0.7717], ["Ti", 0.4181, 0.988, 0.5935], ["Ti", 0.8148, 0.0182, 0.596], ["Pr", 0.2204, 0.2906, 0.6997], ["Ti", 0.1046, 0.1808, 0.0361], ["O", 0.1348, 0.4725, 0.1771], ["O", 0.9827, 0.4865, 0.3419], ["O", 0.4621, 0.427, 0.715], ["Ti", 0.8182, 0.0255, 0.0411], ["O", 0.3102, 0.8607, 0.6234], ["O", 0.9622, 0.7584, 0.6997], ["Pr", 0.4016, 0.4656, 0.3805], ["Ti", 0.4394, 0.3566, 0.8646], ["Pr", 0.5481, 0.247, 0.6238], ["O", 0.5579, 0.8476, 0.9273], ["O", 0.5244, 0.8626, 0.5654], ["Ti", 0.2852, 0.9755, 0.1919], ["O", 0.3649, 0.2983, 0.5145], ["Ti", 0.8582, 0.8344, 0.7947], ["O", 0.1851, 0.6696, 0.7089], ["Ti", 0.6694, 0.2879, 0.9597], ["O", 0.5718, 0.4423, 0.9434], ["O", 0.9057, 0.9981, 0.7445], ["Ti", 0.666, 0.8149, 0.5326], ["O", 0.3906, 0.2211, 0.7962], ["O", 0.3499, 0.5041, 0.0929], ["O", 0.1642, 0.1438, 0.3896], ["O", 0.2938, 0.4153, 0.8915], ["O", 0.1776, 0.7174, 0.069], ["O", 0.1056, 0.1023, 0.7084], ["Ti", 0.8285, 0.2441, 0.4568], ["O", 0.4516, 0.6809, 0.7262], ["O", 0.7955, 0.0425, 0.1916], ["O", 0.7467, 0.4371, 0.3063], ["O", 0.0545, 0.4298, 0.9818], ["O", 0.7378, 0.1516, 0.6035], ["Ti", 0.3313, 0.1767, 0.4158], ["Ti", 0.0186, 0.4293, 0.4851], ["Ti", 0.1053, 0.1066, 0.5339], ["O", 0.0882, 0.9386, 0.5336], ["Ti", 0.0229, 0.7664, 0.0443], ["O", 0.6629, 0.5401, 0.7495], ["O", 0.784, 0.6698, 0.3318], ["O", 0.3588, 0.8415, 0.1625], ["O", 0.9964, 0.5688, 0.5584], ["Ti", 0.7079, 0.5223, 0.439], ["O", 0.9293, 0.0999, 0.4995], ["Ti", 0.4302, 0.7707, 0.8573], ["Ti", 0.5342, 0.5586, 0.6454], ["Ti", 0.0964, 0.8311, 0.4125], ["O", 0.0858, 0.4437, 0.74], ["O", 0.0079, 0.8202, 0.8956], ["O", 0.5593, 0.1873, 0.201], ["O", 0.4969, 0.0428, 0.7067], ["O", 0.7894, 0.8999, 0.9492], ["Ti", 0.6885, 0.7735, 0.9983], ["Pr", 0.9922, 0.0669, 0.2728], ["O", 0.7185, 0.8007, 0.1512], ["Ti", 0.9733, 0.3955, 0.8494], ["O", 0.201, 0.7226, 0.4796], ["Ti", 0.7413, 0.5445, 0.876], ["O", 0.7461, 0.3062, 0.1191], ["O", 0.5781, 0.58, 0.3568], ["O", 0.0742, 0.2812, 0.5477], ["O", 0.2756, 0.0938, 0.5713], ["Ti", 0.8987, 0.7631, 0.2539], ["O", 0.5982, 0.4371, 0.5275], ["O", 0.1724, 0.9211, 0.3091], ["O", 0.6797, 0.2221, 0.3875], ["Ti", 0.2159, 0.4268, 0.0411], ["Ti", 0.6279, 0.712, 0.2691], ["O", 0.6946, 0.1183, 0.9841], ["O", 0.7709, 0.7139, 0.8639], ["Pr", 0.1384, 0.8863, 0.7382], ["O", 0.4781, 0.0934, 0.4757], ["O", 0.9085, 0.5461, 0.8087], ["O", 0.7489, 0.8675, 0.6684], ["O", 0.5924, 0.8241, 0.3609], ["Ti", 0.3273, 0.6908, 0.1273], ["Pr", 0.4944, 0.0651, 0.9061], ["Ti", 0.9781, 0.1363, 0.8098], ["Pr", 0.9202, 0.4236, 0.1648], ["Ti", 0.4073, 0.2021, 0.1512], ["Ti", 0.0292, 0.6037, 0.6994], ["O", 0.0009, 0.2344, 0.1291], ["O", 0.9547, 0.0867, 0.9676], ["O", 0.6188, 0.2592, 0.8205], ["O", 0.5389, 0.4257, 0.1939], ["Ti", 0.5165, 0.5315, 0.0721], ["O", 0.0999, 0.2339, 0.8772], ["O", 0.5117, 0.6657, 0.1599], ["Ti", 0.1362, 0.5606, 0.3038], ["O", 0.3755, 0.064, 0.2847], ["O", 0.3577, 0.2821, 0.2898], ["O", 0.1468, 0.0471, 0.1194], ["O", 0.9285, 0.6561, 0.1141], ["O", 0.3221, 0.8849, 0.8548], ["Pr", 0.6118, 0.0299, 0.3226], ["O", 0.1839, 0.4732, 0.4317], ["O", 0.4052, 0.5918, 0.5392], ["O", 0.6729, 0.6069, 0.0171], ["O", 0.0489, 0.7047, 0.3061], ["Ti", 0.6597, 0.3194, 0.2432], ["O", 0.8056, 0.3945, 0.9289], ["O", 0.4866, 0.2547, 0.004], ["Ti", 0.3033, 0.7028, 0.6002], ["O", 0.9131, 0.2531, 0.3307], ["O", 0.3751, 0.0664, 0.0733], ["O", 0.9609, 0.8791, 0.1339], ["O", 0.9334, 0.8729, 0.3598], ["O", 0.2436, 0.2716, 0.0787], ["O", 0.74, 0.9555, 0.4709], ["O", 0.8463, 0.3922, 0.5095]]}, "run_times": ["r²SCAN and HSE06 on the channel's crystal in our DFT code (4 atoms): 11 s on 16 vCPUs (Intel Xeon).", "melt and quench of the insulator on the channel with PET-MAD, 10 runs (293 atoms): 763 to 1,952 s each on 16 vCPUs (AMD EPYC, Intel Xeon).", "r²SCAN relaxation of the stack in our DFT code, 10 runs (383 atoms): 670 to 1,276 s each on 16 vCPUs (Intel Xeon).", "melt, quench and vibrations of the glass with PET-MAD, on its energy's gradient, 6 runs (116 atoms): 2,062 to 2,230 s each on 4 vCPUs (Intel Xeon).", "r²SCAN relaxation of the glass in our DFT code, 6 runs (116 atoms): 202 to 1,025 s each on 16 vCPUs (AMD EPYC, Intel Xeon).", "levels of the glass in our DFT code, once with HSE06 and twice with dielectric-dependent PBE0, 6 runs (116 atoms): 675 to 998 s each on 16 vCPUs (Intel Xeon)."]}